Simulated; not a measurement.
{"formula": "Rb3H2I", "space_group": "P-3m1", "property": "spin–orbit splittings at the band edges", "method": {"name": "r²SCAN with spin–orbit coupling", "program": "dft", "known_error": "In our tests on 11 semiconductors with no atom heavier than tellurium, r²SCAN's split-off energies were typically 5% under the measured ones (in Carrier and Wei, arXiv:cond-mat/0403409), while its gaps are usually too narrow, and its spin splittings have had only one test against measurement (Sakano et al., arXiv:1205.3005)."}, "notes": ["The bands, and so the gap, were made self-consistent with spin–orbit coupling, with no atom moved.", "The crystal has an inversion, which with time reversal keeps every level twofold, so no band's spins are split.", "The remaining notes are on the crystal's structure and ground state.", "The gap in r²SCAN+rVV10 is typically 20 to 30% too narrow, by our tests."], "structure": {"cell": {"a": 4.548, "c": 11.218}, "sites": [["Rb", "1a", 0, 0, 0], ["Rb", "2d", "1/3", "2/3", 0.2858], ["H", "2d", "1/3", "2/3", 0.8575], ["I", "1b", 0, 0, 0.5]], "relaxed_in": "r²SCAN+rVV10", "starting_structure": "a calculated one from the Open Quantum Materials Database"}, "values": {"r²SCAN_gap_without_the_coupling_eV": 3.68, "r²SCAN_gap_with_the_coupling_eV": 3.64, "valence_top_at": "Γ", "conduction_bottom_at": "Γ", "valence_spin_splitting_meV": 0, "valence_spin_splitting_coefficient_α_eV_Å": 0, "conduction_spin_splitting_meV": 0, "conduction_spin_splitting_coefficient_α_eV_Å": 0}, "ground_state": {"method": "r²SCAN+rVV10", "program": "dft", "energy_above_hull_meV_per_atom": 40, "magnetic_order": "none"}, "notes_on_the_results": {"notes": ["Without the coupling, neither edge is a threefold level that lies clear of the other bands, so no split-off energy is given."]}, "run_times": {"this_property": ["r²SCAN single point, 2 runs (6 atoms): 6 s (50 k-points) and 8 s (243 k-points) on 4 vCPUs (Intel Xeon).", "r²SCAN single point with band energies, 2 runs (6 atoms, 50 k-points): 5 s (bands at 3 k-points) and 9 s (bands at 51 k-points) on 4 vCPUs (Intel Xeon).", "r²SCAN+SOC single point with band energies (6 atoms, 50 k-points, with a search for the band edges over many further k-points): 3 s on 16 vCPUs (AMD EPYC).", "Together these used 2.7 vCPU-minutes."]}}